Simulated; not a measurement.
{"formula": "Na2AgNpSe4", "space_group": "P2/m", "property": "Bader charges", "method": {"name": "r²SCAN, with Bader's analysis of the density", "program": "our DFT code", "known_error": "In our tests on over 100 crystals, our DFT code's and VASP's mean charges of an element differed by 0.01 e in the median, and by about 0.3 e at most, in perchlorates, where our DFT code's match a calculation with all the electrons."}, "notes": ["Sites are numbered by element in the order of the structure's list, and are given only where an element's atoms differ by 0.05 e or more.", "A Bader charge is not an oxidation state: in a salt it's usually smaller, and in an alloy it also counts how the atoms share the space.", "Our own script averages the atoms' charges, and gives any maximum of the density on a bond between two like atoms of a non-metal or metalloid to those atoms.", "Electrons between the atoms, as in an electride, count as an atom's unless the density has a maximum there.", "The values leave out spin–orbit coupling.", "The remaining notes are on the crystal's structure and ground state.", "A partly filled 5f shell has several states in r²SCAN, and a calculation can end in one that is up to 0.1 eV per atom above the lowest, with another gap and another ranking of the magnetic orders.", "The ground state's moments on neptunium are the spins alone, without the orbital moments that spin–orbit coupling brings. The real moments on neptunium, and their order, may be quite different, or they may vanish.", "r²SCAN puts the filled 5f levels of neptunium too high and the empty ones too low, which can close a gap, and then makes its magnetic order unreliable.", "r²SCAN can give a metal moments that are too large, or that the real one lacks, and can choose the wrong order."], "caution": "The crystal's structure or ground state is in some doubt; see the notes after the results.", "structure": {"cell": {"a": 6.739, "b": 4.164, "c": 7.389, "beta": 108.09}, "sites": [["Na", "1a", 0, 0, 0], ["Na", "1e", 0.5, 0.5, 0], ["Ag", "1f", 0, 0.5, 0.5], ["Np", "1g", 0.5, 0, 0.5], ["Se", "2m", 0.2483, 0, 0.731], ["Se", "2n", 0.2528, 0.5, 0.2719]], "relaxed_in": "r²SCAN", "starting_structure": "a calculated one from the Alexandria database"}, "values": {"mean_charges_e": {"Na": 0.86, "Ag": 0.45, "Np": 1.91, "Se": -1.02}, "charges_of_unlike_sites_e": {"Se1": -0.97, "Se2": -1.06}, "mean_basin_volumes_Å3": {"Na": 9.6, "Ag": 18.9, "Np": 20.1, "Se": 34.7}}, "ground_state": {"method": "r²SCAN", "program": "our DFT code", "energy_above_hull_meV_per_atom": 74, "magnetic_order": "ferromagnetic", "kind_of_order_is_decided_in_this_method": false}, "notes_on_the_results": {"notes": ["The remaining notes are on the crystal's structure and ground state.", "The magnetic order is undecided, since the states that were compared may fill their orbitals differently."]}, "run_times": {"this_property": ["Our DFT code, r²SCAN single point with Bader charges (8 atoms, 480 k-points, spin-polarised): 6.1 min on 16 vCPUs (Intel Xeon)."]}}